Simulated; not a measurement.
{"formula": "AgSbF6", "space_group": "P4_2/mcm", "property": "electric field gradients and quadrupole couplings", "method": {"name": "r²SCAN", "program": "dft", "known_error": "In our tests on 74 crystals, 83 quadrupole couplings of various elements lay typically 10% from the measured ones, and within 25% four times in five, though small ones can be far off."}, "notes": ["The gradients are for atoms at rest. Vzz is the tensor's principal value of largest size. A coupling is the size of eQVzz/h, for the isotope's tabulated quadrupole moment Q (Stone, IAEA, INDC(NDS)-0833, 2021). A site's number counts its element's sites in the structure's order.", "Spin–orbit coupling is left out, which can move the gradients at and beside Sb. In our tests it moved some heavy elements' by next to nothing, and Bi's in Bi₂Se₃ by over half.", "The remaining notes are on the crystal's structure and ground state.", "r²SCAN puts Cu's and Ag's filled d levels too high, so such a compound's gap is typically 1 to 2 eV too narrow, and can close."], "values": {"sites": {"Ag": {"Vzz_1e21_V_per_m2": 0.84, "asymmetry": 0.0}, "Sb": {"Vzz_1e21_V_per_m2": 1.58, "asymmetry": 0.45, "Vzz_axis": "along c", "isotope": "121Sb", "quadrupole_coupling_size_MHz": 20.7, "highest_NQR_line_MHz": 6.0}, "F1": {"Vzz_1e21_V_per_m2": 15.4, "asymmetry": 0.16}, "F2": {"Vzz_1e21_V_per_m2": 17.3, "asymmetry": 0.02}}}, "structure": {"cell": {"a": 4.993, "c": 9.352}, "sites": [["Ag", "2b", 0, 0, 0.25], ["Sb", "2c", 0.5, 0.5, 0], ["F", "4i", 0.2308, 0.2308, 0], ["F", "8o", 0.3083, 0.3083, 0.3579]], "relaxed_in": "r²SCAN", "starting_structure": "a calculated one from the Open Quantum Materials Database"}, "ground_state": {"method": "r²SCAN", "program": "dft", "energy_above_hull_meV_per_atom": 0, "magnetic_order": "none"}, "notes_on_the_results": {"notes": ["By Löwdin's projections, Sb's p orbital along the axis of Vzz holds 0.48 electrons, and the two across it 0.48 each on average. These counts move charge from anions to cations, so they compare only between sites with like neighbours, and to about 0.03 electron. In our tests an imbalance of under 0.2 electron followed the gradient poorly."]}, "run_times": {"this_property": ["r²SCAN single point with electric field gradients (16 atoms, 192 k-points): 14 s on 4 vCPUs (Intel Xeon).", "r²SCAN single point (16 atoms, 192 k-points): 31 s on 4 vCPUs (Intel Xeon).", "Together these used 3.0 vCPU-minutes."]}}